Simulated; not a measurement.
{"title": "On δ-ZnCl₂(100), one Zn atom takes 1 Me₂amd in exchange for the surface's halide", "sort": "ligand exchange", "process": "A model of a step in thermal atomic layer etching. Materials and reagents are varied systematically, so this pair needn't be a known or workable etch.", "surface": "δ-ZnCl₂(100). The reacting atom is one of the top Zn atoms, chosen for its low coordination. It starts with 4 Cl as neighbours, of which no Cl is terminal.", "notation": "Each energy is that of its equation's right side less the left, so it's negative where energy is released. What isn't in square brackets is a gas. Me₂amd is N,N'-dimethylacetamidinate.", "series": [{"series": "On chlorides, heavier halides and chlorinated surfaces, a metal atom takes 1 Me₂amd in exchange for the surface's halide", "what_changes": "the surface", "here": "δ-ZnCl₂(100)"}, {"series": "On δ-ZnCl₂(100), one Zn atom takes 1 of an anionic ligand in exchange for the surface's halide", "what_changes": "the ligand", "here": "Me₂amd"}, {"series": "On δ-ZnCl₂(100), one Zn atom takes one Me₂amd after another", "what_changes": "their number", "here": 1}], "method": {"slab": "The slab was cut from the crystal, at r²SCAN+rVV10's lattice, as a stoichiometric and nonpolar one whose ending the learned potential PET-MAD chose. Both its sides were relaxed in r²SCAN+rVV10 before its lowest atoms were held. For this record DFT relaxed all but the 25 held atoms of the slab's 72 (Zn₂₄Cl₄₈), in a periodic cell of 14.26 by 14.26 Å at 64° (1.82 nm²) that is 30 Å high.", "dft": "Plane-wave PAW DFT in our DFT code, with a cutoff of 570 eV (around which the plane waves fade out), the Γ point alone, Gaussian smearing of 0.02 eV and a dipole correction. Each gas is one molecule in a box, at the same cutoff. Structures were converged on r²SCAN+rVV10's own forces, to 0.03 eV/Å unless a doubt says otherwise, by our optimiser, in which a learned potential only chooses the next point. Each energy is then a single point with a search for lower electronic states, magnetic ones included. The values in HSE06-D3(BJ), rev-vdW-DF2, RPBE and ωB97M-V are such single points on r²SCAN+rVV10's structures, and not those methods' own minima or saddles. RPBE has no dispersion term, so can put a state that dispersion binds, as it does a large adsorbed molecule, far too high.", "search": "Each changed surface was searched with the potential PET-MAD-S 1.6, learned from r²SCAN without spin, with D3(BJ) added, in 144 to 960 relaxations from random starts, short hot dynamics, ligands placed anew and hops of anions. Only forms in which every ligand is whole and bonded to the reacting atom, and no other metal atom has moved by over 1.6 Å, were counted. Those counts include a deeper search, from new starts and with more moves of anions, for the surface without its Zn atom and 2 Cl. The vacancy was also searched without the limit on moves. Molecules' shapes and spins were searched with the learned potential OrbMol-v2. DFT relaxed the lowest one or few of each, and its own lowest is given. A lower form may exist.", "crystal": "The bulk crystal is ZnCl₂ in the space group Pna2_1, relaxed in r²SCAN+rVV10, with a 4×3×4 mesh of k-points."}, "known_errors": ["This sort missed our check against the temperatures at which chlorosilanes and TiCl₄ begin to etch fluoride powders, which tests only an order. Over 17 cases, the energy of an atom's whole removal from one flat face in r²SCAN+rVV10 put 28 of 38 like pairs (74%) in the measured order, where the mark was 75% and chance gives 50%. Those cases rest on seven slabs, and no other ligand or sort of surface was tested.", "A search with twice the effort and another seed led DFT to a form of one of the changed surfaces over 0.1 eV lower in 11 of 46 repeated cases (by up to 1.33 eV). Those repeats were made without any deeper search. On halides, slabs with 1.5 to 2.1 times the atoms changed 12 cases' energies by 0.076 eV on average (2.1% of their mean size), and by at most 0.22. VASP, on the same structures and where it found the same total moments, changed 26 cases' energies by 0.035 eV on average (1.3% of their mean size), and by at most 0.18. A finer k-mesh changed 24 cases' energies by 0.007 eV on average (0.2% of their mean size), and by at most 0.08.", "With two or more ligands on the atom, one search alone can miss a far lower form. ", "Molecules and crystals passed our check of the changes between like cases, against measured or tabulated enthalpies, which include the vibrations that these energies lack. r²SCAN+rVV10's mean errors, with their shares of the enthalpies' mean size, were 0.17 eV (5%) for 19 sublimations of halides, 0.10 eV (9%) for 13 gaseous dimers and adducts, 0.31 eV (33%) for 9 gas reactions that each exchange two to four F for Cl (half of it from InF₃ alone) and 0.33 eV (35%) for 4 reactions that form gaseous acetylacetonates. In the first two groups its values mostly lie above the enthalpies. On r²SCAN+rVV10's structures the four shares were 4, 8, 50 and 52% in HSE06-D3(BJ); 11, 10, 39 and 46% in rev-vdW-DF2; 43, 42, 41 and 53% in RPBE; 4, 5, 35 and 24% in ωB97M-V.", "Energies are electronic ones, extrapolated to no smearing, with no zero-point, thermal or entropy terms and no spin–orbit coupling. They hold for this slab and coverage, and the slab's size wasn't varied for this case.", "These are differences between minima. No barrier was calculated, nor any decomposition of the ligands, and each gas is the one written molecule, though some would condense or form larger ones."], "values": [{"quantity": "energy to take up the last ligand from its acid", "definition": "[the starting surface] + H(Me₂amd) → [the surface with 1 Me₂amd on its Zn atom and 1 Cl fewer] + HCl", "eV": {"r²SCAN+rVV10": 0.29, "HSE06-D3(BJ)": 0.35, "rev-vdW-DF2": 0.27, "RPBE": 1.02, "ωB97M-V": 0.25}, "agreement": "The 4 methods with dispersion agree on the sign, and span 0.10 eV, or 34% of r²SCAN+rVV10's value. RPBE, without dispersion, has the same sign as r²SCAN+rVV10."}, {"quantity": "energy for the atom to leave with its ligands", "definition": "[the surface with 1 Me₂amd on its Zn atom and 1 Cl fewer] → [the surface without its Zn atom and 2 Cl] + ZnCl(Me₂amd)", "eV": {"r²SCAN+rVV10": 2.78, "HSE06-D3(BJ)": 2.78, "rev-vdW-DF2": 2.45, "RPBE": 0.78, "ωB97M-V": 2.79}, "agreement": "The 4 methods with dispersion agree on the sign, and span 0.34 eV, or 12% of r²SCAN+rVV10's value. RPBE, without dispersion, has the same sign as r²SCAN+rVV10."}, {"quantity": "energy for the atom to leave as its plain halide", "definition": "[the starting surface] → [the surface without its Zn atom and 2 Cl] + ZnCl₂", "eV": {"r²SCAN+rVV10": 2.59, "HSE06-D3(BJ)": 2.62, "rev-vdW-DF2": 2.22, "RPBE": 1.17, "ωB97M-V": 2.52}, "agreement": "The 4 methods with dispersion agree on the sign, and span 0.40 eV, or 15% of r²SCAN+rVV10's value. RPBE, without dispersion, has the same sign as r²SCAN+rVV10."}, {"quantity": "energy of the whole removal from this site", "definition": "[the starting surface] + H(Me₂amd) → [the surface without its Zn atom and 2 Cl] + ZnCl(Me₂amd) + HCl", "eV": {"r²SCAN+rVV10": 3.06, "HSE06-D3(BJ)": 3.13, "rev-vdW-DF2": 2.72, "RPBE": 1.8, "ωB97M-V": 3.04}, "agreement": "The 4 methods with dispersion agree on the sign, and span 0.41 eV, or 13% of r²SCAN+rVV10's value. RPBE, without dispersion, has the same sign as r²SCAN+rVV10."}, {"quantity": "energy of the vacancy's healing", "definition": "[the surface without its Zn atom and 2 Cl] → [the surface without its Zn atom and 2 Cl, with its other metal atoms free to change sites]", "eV": {"r²SCAN+rVV10": -0.78, "HSE06-D3(BJ)": -0.8, "rev-vdW-DF2": -0.72, "RPBE": -0.49, "ωB97M-V": -0.75}, "agreement": "The 4 methods with dispersion agree on the sign, and span 0.08 eV, or 10% of r²SCAN+rVV10's value. RPBE, without dispersion, has the same sign as r²SCAN+rVV10."}, {"quantity": "energy of the whole removal from the bulk crystal", "definition": "[one Zn atom's share of the bulk crystal] + H(Me₂amd) → ZnCl(Me₂amd) + HCl", "eV": {"r²SCAN+rVV10": 2.09, "HSE06-D3(BJ)": 2.12, "rev-vdW-DF2": 1.81, "RPBE": 1.07, "ωB97M-V": 2.08}, "agreement": "The 4 methods with dispersion agree on the sign, and span 0.31 eV, or 15% of r²SCAN+rVV10's value. RPBE, without dispersion, has the same sign as r²SCAN+rVV10."}], "notes": ["The energies of leaving and removal are to the vacancy at the atom's own site. Adding the energy of healing gives them once its neighbours have moved."], "states": {"about": "All of these are r²SCAN+rVV10's, unless a key names another method. An atom's number is its place in the cell, and a bonded neighbour is any atom within about 1.3 times the sum of the covalent radii. A slab's gap and edges are those of the whole thin slab at its k-points, surface states and underside included, so they aren't the material's own. Where a molecule has no bound empty level, its LUMO is a state of its box. The dipole is the whole cell's, and is positive where its positive end is on top. Numbers differ from state to state. Positions are those of the reacting atom, its ligands and their bonded neighbours, or of the atoms around a vacancy, with the vacuum along +z.", "each": [{"state": "the starting surface", "formula": "Zn₂₄Cl₄₈", "bonded_neighbours_Å": {"Zn21": "Cl45 2.27, Cl48 2.27, Cl63 2.29, Cl62 2.31"}, "bonds_that_tie_it_to_the_surface_Å": {"Zn21": [2.27, 2.27, 2.29, 2.31]}, "bader_charges_e": {"Zn21": 1.19}, "gap_eV": {"r²SCAN+rVV10": 3.82, "HSE06-D3(BJ)": 4.74}, "band_edges_from_the_vacuum_eV": {"r²SCAN+rVV10": {"highest_filled": -7.2, "lowest_empty": -3.38}, "HSE06-D3(BJ)": {"highest_filled": -7.83, "lowest_empty": -3.09}}, "dipole_e_Å": 0.49, "positions_Å": "Zn21 11.65 11.70 14.50; Cl45 13.78 12.43 14.23; Cl48 10.77 11.55 12.42; Cl62 10.35 13.33 15.52; Cl63 11.75 9.76 15.71"}, {"state": "the surface with 1 Me₂amd on its Zn atom and 1 Cl fewer", "formula": "Zn₂₄C₄H₉N₂Cl₄₇", "other_starts_relaxed_by_dft_lie_higher_by_eV": [0.13, 0.15, 0.2], "bonded_neighbours_Å": {"Zn21": "N72 1.93, Cl48 2.26, Cl45 2.32, Cl62 2.43"}, "bonds_that_tie_it_to_the_surface_Å": {"Zn21": [2.26, 2.32, 2.43]}, "ligands'_bonds_to_metal_atoms_Å": ["Me₂amd: N72–Zn21 1.93, N76–Zn11 1.93"], "rise_from_its_starting_place_Å": 0.08, "bader_charges_e": {"Zn21": 1.2, "N72": -1.29, "N76": -1.29, "sum over the ligands": -0.46}, "gap_eV": {"r²SCAN+rVV10": 3.1, "HSE06-D3(BJ)": 3.97}, "band_edges_from_the_vacuum_eV": {"r²SCAN+rVV10": {"highest_filled": -5.79, "lowest_empty": -2.69}, "HSE06-D3(BJ)": {"highest_filled": -6.37, "lowest_empty": -2.4}}, "dipole_e_Å": 1.17, "positions_Å": "Zn11 12.27 7.96 14.47; Zn21 11.79 11.63 14.58; Cl45 13.89 12.47 14.02; Cl48 10.85 11.45 12.53; Cl62 10.39 13.41 15.44; N72 12.19 10.74 16.25; C73 12.81 11.68 17.19; C74 11.62 9.65 16.74; C75 11.43 9.54 18.23; N76 11.23 8.66 15.94; C77 10.31 7.66 16.47; H78 13.22 12.52 16.64; H79 12.09 12.09 17.91; H80 13.63 11.22 17.74; H81 10.69 10.26 18.58; H82 11.12 8.54 18.54; H83 12.37 9.77 18.74; H84 9.53 8.11 17.09; H85 9.81 7.18 15.63; H86 10.82 6.87 17.04"}, {"state": "H(Me₂amd)", "formula": "C₄H₁₀N₂", "other_starts_relaxed_by_dft_lie_higher_by_eV": [0.05], "bonded_neighbours_Å": {"H1": "N2 1.00"}, "bader_charges_e": {"H1": 0.39, "N6": -1.24}}, {"state": "HCl", "formula": "HCl", "bonded_neighbours_Å": {"H1": "Cl2 1.28"}, "bader_charges_e": {"H1": 0.29, "Cl2": -0.29}}, {"state": "the surface without its Zn atom and 2 Cl", "formula": "Zn₂₃Cl₄₆", "other_starts_relaxed_by_dft_lie_higher_by_eV": [0.04, 0.05, 0.1, 0.15, 0.31], "bonded_neighbours_Å": {"Cl47": "Zn15 2.44, Zn20 2.44, Zn19 2.46", "Cl44": "Zn15 2.26, Zn16 2.30", "Zn15": "Cl40 2.25, Cl41 2.26, Cl44 2.26, Cl47 2.44", "Zn19": "Cl57 2.24, Cl51 2.25, Cl55 2.25, Cl47 2.46", "Zn16": "Cl39 2.25, Cl60 2.26, Cl44 2.30, Cl59 2.32", "Zn11": "Cl38 2.26, Cl45 2.29, Cl58 2.29, Cl35 2.30", "Cl60": "Zn16 2.26, Zn9 2.28", "Zn9": "Cl33 2.26, Cl60 2.28, Cl42 2.30, Cl56 2.31"}, "gap_eV": {"r²SCAN+rVV10": 3.77, "HSE06-D3(BJ)": 4.7}, "dipole_e_Å": 0.41, "positions_Å": "Zn9 18.07 11.44 13.93; Zn11 4.97 19.63 13.51; Zn15 12.40 14.30 13.36; Zn16 15.79 14.43 14.36; Zn19 8.75 14.84 13.84; Cl44 13.97 13.02 14.37; Cl47 10.38 13.01 13.81; Cl60 17.35 13.09 15.32"}, {"state": "ZnCl(Me₂amd)", "formula": "ZnC₄H₉N₂Cl", "bonded_neighbours_Å": {"Zn1": "N3 1.99, N7 1.99, Cl2 2.10, C5 2.39"}, "bader_charges_e": {"Zn1": 1.16, "Cl2": -0.62, "N3": -1.31, "N7": -1.31}, "homo_lumo_gap_eV": {"r²SCAN+rVV10": 4.21, "HSE06-D3(BJ)": 5.06}, "positions_Å": "Zn1 7.54 10.11 8.97; Cl2 6.13 11.66 8.94; N3 8.37 8.64 10.02; C4 8.40 7.91 11.26; C5 9.15 8.34 8.99; C6 10.15 7.23 9.04; N7 8.94 9.13 7.95; C8 9.67 9.03 6.71; H9 7.73 8.39 11.97; H10 8.06 6.87 11.15; H11 9.40 7.89 11.72; H12 10.91 7.45 9.78; H13 10.63 7.07 8.07; H14 9.66 6.30 9.35; H15 9.53 8.07 6.21; H16 9.32 9.81 6.03; H17 10.75 9.19 6.84"}, {"state": "ZnCl₂", "formula": "ZnCl₂", "bonded_neighbours_Å": {"Zn1": "Cl3 2.05, Cl2 2.05"}, "bader_charges_e": {"Zn1": 1.09, "Cl3": -0.55}}, {"state": "the surface without its Zn atom and 2 Cl, with its other metal atoms free to change sites", "formula": "Zn₂₃Cl₄₆", "other_starts_relaxed_by_dft_lie_higher_by_eV": [0.44, 0.49], "bonded_neighbours_Å": {"Zn15": "Cl60 2.26, Cl59 2.27, Cl39 2.27, Cl40 2.28", "Cl60": "Zn20 2.25, Zn15 2.26", "Cl59": "Zn15 2.27, Zn19 2.27", "Zn20": "Cl60 2.25, Cl47 2.27, Cl49 2.27, Cl46 2.28", "Zn11": "Cl43 2.25, Cl45 2.27, Cl52 2.28, Cl56 2.31", "Cl45": "Zn10 2.27, Zn11 2.27", "Zn14": "Cl48 2.27, Cl38 2.28, Cl61 2.30, Cl58 2.31", "Zn10": "Cl51 2.25, Cl32 2.26, Cl45 2.27, Cl33 2.27"}, "gap_eV": {"r²SCAN+rVV10": 3.81, "HSE06-D3(BJ)": 4.74}, "dipole_e_Å": 0.57}]}, "run_times": ["r²SCAN+rVV10 relaxation in our DFT code, with the learned potential PET-MAD choosing the steps, 15 runs (69 to 86 atoms): 26 to 272 s each on 16 vCPUs (AMD EPYC, Intel Xeon).", "r²SCAN+rVV10 single point in our DFT code, with a search for lower electronic states, 15 runs (69 to 86 atoms): 45 to 295 s each on 16 vCPUs (AMD EPYC, AMD EPYC 9755, Intel Xeon, Intel Xeon 6975P-C).", "search for low forms with the learned potential PET-MAD and D3(BJ), 5 runs (69 to 86 atoms): 758 to 3,080 s each on 16 vCPUs (AMD EPYC, Intel Xeon).", "search for low forms with the learned potential PET-MAD and D3(BJ) (72 atoms): 1,075 s on 32 vCPUs (AMD EPYC).", "rev-vdW-DF2 single point in our DFT code, with a search for lower electronic states, 4 runs (69 to 86 atoms): 39 to 122 s each on 16 vCPUs (AMD EPYC, Intel Xeon, Intel Xeon Platinum 8488C).", "RPBE single point in our DFT code, with a search for lower electronic states, 4 runs (69 to 86 atoms): 20 to 52 s each on 16 vCPUs (AMD EPYC, Intel Xeon).", "HSE06-D3(BJ) single point in our DFT code, with a search for lower electronic states, 2 runs (72 to 86 atoms): 16 to 18 s each on one H100.", "ωB97M-V single point in our DFT code, with a search for lower electronic states, 2 runs (69 to 72 atoms): 34 to 36 s each on one H200.", "ωB97M-V single point in our DFT code, with a search for lower electronic states (86 atoms): 41 s on one H100.", "search for a molecule's low forms with the learned potential OrbMol-v2, 4 runs (2 to 17 atoms): 9 to 80 s each on 8 vCPUs (AMD EPYC).", "r²SCAN+rVV10 relaxation of a molecule in our DFT code, with the learned potential OrbMol-v2 choosing the steps, 5 runs (2 to 17 atoms): 13 to 35 s each on 16 vCPUs (AMD EPYC).", "r²SCAN+rVV10 single point of a molecule in our DFT code, with a search for lower electronic states, 4 runs (2 to 16 atoms): 37 to 47 s each on 8 vCPUs (AMD EPYC).", "rev-vdW-DF2 single point of a molecule in our DFT code, with a search for lower electronic states, 3 runs (2 to 16 atoms): 21 to 47 s each on 8 vCPUs (AMD EPYC).", "RPBE single point of a molecule in our DFT code, with a search for lower electronic states, 3 runs (2 to 16 atoms): 9 to 29 s each on 8 vCPUs (AMD EPYC).", "HSE06-D3(BJ) single point of a molecule in our DFT code, with a search for lower electronic states (16 atoms): 27 s on 16 vCPUs (AMD EPYC).", "ωB97M-V single point of a molecule in our DFT code, with a search for lower electronic states (16 atoms): 129 s on 16 vCPUs (AMD EPYC).", "HSE06-D3(BJ) single point of a molecule in our DFT code, with a search for lower electronic states, 2 runs (2 to 3 atoms): 17 to 24 s each on 8 vCPUs (AMD EPYC).", "ωB97M-V single point of a molecule in our DFT code, with a search for lower electronic states, 2 runs (2 to 3 atoms): 60 to 72 s each on 8 vCPUs (AMD EPYC).", "HSE06-D3(BJ) single point in our DFT code, with a search for lower electronic states (69 atoms): 200 s on 16 vCPUs (AMD EPYC).", "ωB97M-V single point in our DFT code, with a search for lower electronic states (69 atoms): 724 s on 16 vCPUs (AMD EPYC).", "r²SCAN+rVV10 single point of a molecule in our DFT code, with a search for lower electronic states (17 atoms): 50 s on 16 vCPUs (AMD EPYC).", "rev-vdW-DF2 single point of a molecule in our DFT code, with a search for lower electronic states (17 atoms): 43 s on 16 vCPUs (AMD EPYC 9755).", "RPBE single point of a molecule in our DFT code, with a search for lower electronic states (17 atoms): 43 s on 16 vCPUs (Intel Xeon).", "HSE06-D3(BJ) single point of a molecule in our DFT code, with a search for lower electronic states (17 atoms): 11 s on one H100.", "ωB97M-V single point of a molecule in our DFT code, with a search for lower electronic states (17 atoms): 20 s on one H100.", "HSE06-D3(BJ) single point in our DFT code, with a search for lower electronic states (69 atoms): 14 s on one H200.", "r²SCAN+rVV10 single point of the bulk crystal in our DFT code, with a search for lower electronic states (12 atoms): 8 s on 16 vCPUs (AMD EPYC).", "rev-vdW-DF2 single point of the bulk crystal in our DFT code, with a search for lower electronic states (12 atoms): 7 s on 16 vCPUs (AMD EPYC).", "RPBE single point of the bulk crystal in our DFT code, with a search for lower electronic states (12 atoms): 6 s on 16 vCPUs (AMD EPYC).", "HSE06-D3(BJ) single point of the bulk crystal in our DFT code, with a search for lower electronic states (12 atoms): 15 s on one H200.", "ωB97M-V single point of the bulk crystal in our DFT code, with a search for lower electronic states (12 atoms): 20 s on one H200."]}